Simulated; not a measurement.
{"formula": "C2H13B11KNO", "space_group": "C2/m", "property": "orbital make-up of the electronic states", "method": {"name": "r²SCAN+rVV10, with Löwdin's projections of the states", "program": "our DFT code", "known_error": "In our tests on 61 crystals, our DFT code and VASP agreed within 0.05 eV on a centre and 1 point on a share nine times in ten, but another choice of orbitals often changes a share by 10 to 60% of itself, and typically moves a centre by 0.1 eV, or by 0.3 for an early metal's d and 0.7 for a metal's p."}, "notes": ["Our DFT code projects the states on free atoms' orbitals, made orthogonal by Löwdin's method, and our own script averages over energy, so counts and shares are approximate.", "A shell's centre is the mean energy of the middle 80% of its filled states, over all its element's atoms, and its marks are the means around their 10% and 90% points. Its count includes its share of the bonds, so a formally empty shell has one too.", "Energies are from the valence-band top, and states are counted down to −12 eV, or −17 for K 3p. A shell may have gaps between its marks, so its centre is a mean and needn't be a level. Weight in a distant band can pull a mark far out, and the centre too.", "The shares of the highest filled and the lowest empty state are means over any states that are degenerate with them. Those within 0.3 eV can differ, since a flatter band nearby can outweigh that state.", "The rest of the states lies in shells that aren't named, such as most elements' outer s, or in no orbital, as between the atoms. Most metals' empty p shells aren't projected on, so their neighbours' counts and shares take in part of that weight.", "The remaining notes are on the crystal's structure and ground state.", "The gap in r²SCAN+rVV10 is typically 20 to 30% too narrow, by our tests."], "caution": "Some of these results are doubtful; see the notes after them.", "values": {"filled_shells": {"K 3p": {"electrons_per_atom": 6.0, "centre_eV": -11.85, "lower_mark_eV": -11.9, "upper_mark_eV": -11.7}, "B 2p": {"electrons_per_atom": 2.3, "centre_eV": -2.92, "lower_mark_eV": -8.2, "upper_mark_eV": -0.9}, "C 2p": {"electrons_per_atom": 2.4, "centre_eV": -5.78, "lower_mark_eV": -10.2, "upper_mark_eV": -2.0}, "O 2p": {"electrons_per_atom": 4.7, "centre_eV": -2.62, "lower_mark_eV": -6.2, "upper_mark_eV": -0.1}, "N 2p": {"electrons_per_atom": 3.9, "centre_eV": -5.29, "lower_mark_eV": -10.7, "upper_mark_eV": -0.1}, "H 1s": {"electrons_per_atom": 0.9, "centre_eV": -3.22, "lower_mark_eV": -7.4, "upper_mark_eV": -1.0}}, "shares_within_0.3_eV_of_the_valence_band_top_percent": {"O 2p": 39, "N 2p": 31, "B 2p": 20, "H 1s": 5, "C 2p": 4, "the rest": 2}, "shares_within_0.3_eV_of_the_conduction_band_bottom_percent": {"C 2p": 46, "B 2p": 17, "O 2p": 17, "N 2p": 10, "H 1s": 1, "the rest": 10}, "shares_of_the_highest_filled_state_percent": {"N 2p": 42, "O 2p": 26, "B 2p": 26, "C 2p": 4, "the rest": 2}, "shares_of_the_lowest_empty_state_percent": {"C 2p": 44, "B 2p": 19, "O 2p": 16, "N 2p": 10, "the rest": 10}}, "structure": {"cell": {"a": 10.753, "b": 8.984, "c": 11.655, "beta": 102.14}, "sites": [["K", "4i", 0.2378, 0, 0.1537], ["B", "4i", 0.0609, 0, 0.7235], ["B", "4i", 0.1418, 0, 0.8728], ["B", "4i", 0.3801, 0, 0.8014], ["B", "8j", 0.1467, 0.16, 0.7853], ["B", "8j", 0.1547, 0.0995, 0.6425], ["B", "8j", 0.2062, 0.34, 0.2586], ["B", "8j", 0.2128, 0.4007, 0.1162], ["C", "4i", 0.2934, 0, 0.661], ["C", "4i", 0.3087, 0, 0.4562], ["O", "4i", 0.3674, 0, 0.3756], ["N", "4i", 0.3639, 0, 0.5699], ["H", "4i", 0.0519, 0, 0.3051], ["H", "4i", 0.0822, 0, 0.9486], ["H", "4i", 0.2045, 0, 0.4382], ["H", "4i", 0.4621, 0, 0.5935], ["H", "4i", 0.4924, 0, 0.8155], ["H", "8j", 0.0932, 0.2723, 0.7991], ["H", "8j", 0.1198, 0.1653, 0.5533], ["H", "8j", 0.1491, 0.2365, 0.2847], ["H", "8j", 0.1629, 0.3303, 0.032]], "relaxed_in": "r²SCAN+rVV10", "starting_structure": "a measured one from the Crystallography Open Database"}, "ground_state": {"method": "r²SCAN+rVV10", "program": "our DFT code", "energy_above_hull_meV_per_atom": 202, "magnetic_order": "none"}, "notes_on_the_results": {"notes": ["What a shell has below the lowest energy that is counted, as in the 2s bands of N, O and F, is left out, so its count can be short. That limit may run through a band here, so the marks and centres of C 2p and N 2p may depend on it.", "The highest energy at which K 3p holds most of the states is −11.79 eV, and the next band begins 0.05 eV above that."]}, "run_times": {"this_property": ["Our DFT code, r²SCAN+rVV10 single point with density of states (58 atoms, 48 k-points, 320-point k-mesh for the density of states): 71 s on 16 vCPUs (AMD EPYC)."]}}